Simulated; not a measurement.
{"film": "amorphous Ga–Zn oxide (Ga:Zn = 1:5)", "defect": "one added H", "method": "Plane-wave PAW DFT in VASP 6.6.1, with the potentials In_d, Ga_d_GW, Zn, O and H, at 450 eV, in a periodic amorphous cell of about 72 metal atoms, made self-consistent at the one k-point (¼, ¼, ¼). Each run begins with a rough one in PBEsol, which in a charged cell gives a BRMIX warning, as it starts from neutral atoms. Every run is a single point at a structure that r²SCAN relaxed in our DFT code, in a cell that a learned potential had quenched. A defect's structure is a minimum from a search about one site. It needn't be the lowest there, nor its charge the stable one. The cell has one defect for about 100 O, and a uniform background cancels any charge. Its O are matched to the perfect film's by the least movement, which also names any vacant site, and a distance from the defect is from the nearest of that site and its H. r²SCAN and LAK are meta-GGAs, and HSE06 is a screened hybrid. A shift is a core electron's binding energy, as XPS sees it, less its element's mean in the perfect cell. An initial-state shift has no hole, and is that of the depth of r²SCAN's 1s level, for the metals too. A shift with the hole comes from the cost in total energy of taking an electron from one atom's O 1s, In 3d, Ga 2p or Zn 2p shell and out of the cell, while the valence electrons relax, without spin, and the atoms and the other core electrons are held. That cost less the 1s level's depth is set against its mean over eight O, or two atoms of that metal, drawn at random from the perfect cell, and the difference is added to the initial-state shift. A defect's cell is aligned with the perfect one on the levels of the half of the atoms that lie furthest from the defect. The atoms described are any hydroxyl's O, the nearest metal to any H on metal and, where electrons are trapped, the nearby metal or pair of metals whose spheres gain most s electrons in r²SCAN. Beside an H, those must also match the metals that hold the electrons in our DFT code. If that leaves no O or no metal, the most changed one is added, which is that within 4 Å whose 1s level the defect moves most, up or down. In, Ga and Zn count as bonded to O within 2.65, 2.35 and 2.5 Å, and to H within 2.45, 2.2 and 2.25, and H to O within 1.3.", "film's_making": "The film is modelled by 7 cubic, periodic and stoichiometric cells of 150 atoms, with no surface and no hydrogen of their own. A learned potential cooled each from a melt, at 30 K/ps from 1,900 to 700 K, at no pressure. Most compositions were cooled more slowly, but those like this one then tend to crystallise. 1 more of this film's cells was dropped for beginning to crystallise. r²SCAN relaxed the cells to zero pressure, though a cube keeps a shear stress of about 1 GPa, and aged them: it put a vacancy (neutral, and +2) or a proton at each O, or a hydride beside each metal atom, relaxed, undid that and relaxed again, and kept any form that was over 0.04 eV lower with no O–O or metal–metal bond. A wider search can still find lower ones. A sputtered or ALD film isn't made so, and its structure may differ.", "known_errors": "An initial-state shift can have the wrong sign beside a defect: in our first 450 or so defects, r²SCAN's hole added 0.4 to 1.0 eV at a hydroxyl, and took 0.3 to 1.0 eV from a metal with trapped electrons, 0.2 ± 0.1 from a hydride's metal and 0.1 ± 0.2 from an O beside a vacancy. Beside a charged defect that was alone, with no free carriers, the shifts would be roughly 0.2 eV higher for each positive charge and lower for each negative one, which can be 100% of them, and that isn't added. The few drawn atoms leave the zero of the shifts with a hole unsure by about 0.04 eV, or 8% of a shift of 0.5 eV. In five defects' cells, a cutoff of 600 eV or four k-points moved r²SCAN's shifts by at most 0.01 eV, or 2% of their mean size. Between gases, such shifts were within about 5% of those of PySCF with all electrons, though each metal had only two or three gases. No larger cell was tried, and no second code has repeated a film.", "lab_check": "Against hydroxyls' measured O 1s shifts in eight crystalline hydroxides and oxyhydroxides, r²SCAN's were 14% (0.16 eV) off on average, mostly too small, which passes our bar of 25%. LAK's and HSE06's were 12% off. In amorphous InGaZnO₄, ZnGa₂O₄ and ZnAl₂O₄, seven separations of O 1s from a metal's line, less the same in that metal's own oxide, were 92% (0.23 eV) off in r²SCAN, which misses that bar, though the sources themselves scatter by 0.1 to 0.3 eV. The shifts of metal–metal bonds in GaSe and InSe had the right sign and were 33% too small, but are too few for a test. No shift at a vacancy or a hydride was checked.", "series": "XPS shifts: added H atoms in amorphous Ga–Zn oxide (Ga:Zn = 1:5)", "cell": {"name": "cell 5, site 117", "atoms_with_no_defect": "Ga12 Zn60 O78", "side_Å": 12.34, "film's_density_g/cm³": 5.27}, "charge": "−1", "hydrogen_is": "a hydroxyl", "atoms_within_4_Å_of_the_defect_or_described_below,_by_their_numbers_in_this_cell,_xyz_in_Å": "H 150: 0.00 0.00 0.00; O 79: 0.21 -0.88 0.41; O 138: 0.06 1.23 -1.00; Zn 22: 1.44 -1.69 -0.96; Ga 8: 1.61 1.84 -0.14; Zn 44: -0.79 0.03 -2.35; Zn 53: -1.21 -1.80 1.55; Zn 17: 1.60 -0.80 1.99; O 80: 2.53 0.65 0.88; Zn 60: -1.08 2.70 -0.46; O 117: -2.66 -0.01 -1.33; Zn 19: -3.01 0.52 0.47; O 123: -2.31 2.32 1.01; O 119: 0.47 -2.47 2.35; O 142: 0.07 1.98 2.85; O 118: -2.83 -0.65 1.97; O 140: 2.44 -0.83 -2.45; O 135: -1.99 -2.95 0.23; O 96: 0.81 3.49 0.29; Zn 52: -2.89 -1.99 -1.31; O 121: 3.05 -2.21 0.20; O 133: 2.71 2.10 -1.62; O 92: 1.04 -3.63 -0.90; Ga 0: -0.75 -2.17 -3.48", "about_this_form": ["Its H is bonded as at charge +1, and metals nearby trap the two further electrons. Except in Ga-rich films with no In, such forms nearly always lie over their site's form at +1 in HSE06, even with the Fermi level at the conduction edge.", "The film doesn't go back once this defect is undone, so its changes include a lasting rearrangement."], "atoms": [{"line": "O 1s of atom 79", "is": "a hydroxyl's O", "neighbours_(and_how_many_O_each_metal_has)": "Zn at 2.01 Å (4 O), Zn at 2.04 Å (4 O), Zn at 2.11 Å (4 O); H at 0.992 Å", "from_the_defect_Å": 0.99, "in_the_perfect_film": "Ga at 1.85 Å (4 O), Zn at 1.88 Å (4 O), Zn at 1.98 Å (4 O)", "moved_from_there_Å": 2.93, "initial-state_shift_in_r²SCAN_eV": 0.21, "of_which_the_change_from_the_perfect_film_eV": 0.42, "shift_with_the_hole_eV": {"r²SCAN": 0.65, "LAK": 0.76, "HSE06": 0.64}}, {"line": "Ga 2p of atom 0", "is": "a metal with a share of the trapped electrons", "neighbours": "O at 1.85, 1.89 and 1.92 Å; nearest metal Zn at 2.47 Å", "from_the_defect_Å": 4.17, "in_the_perfect_film": "O at 1.83, 1.84, 1.85 and 1.87 Å; nearest metal Zn at 2.95 Å", "moved_from_there_Å": 0.61, "s_electrons_gained_in_r²SCAN": 0.09, "initial-state_shift_in_r²SCAN_eV": -0.31, "of_which_the_change_from_the_perfect_film_eV": 0.19, "shift_with_the_hole_eV": {"r²SCAN": -0.75, "LAK": -0.79, "HSE06": -0.83}}, {"line": "Zn 2p of atom 44", "is": "a metal with a share of the trapped electrons", "neighbours": "O at 1.99, 2.03 and 2.13 Å; nearest metal Ga at 2.47 Å", "from_the_defect_Å": 2.48, "in_the_perfect_film": "O at 1.88, 1.91, 1.97 and 2.06 Å; nearest metal Zn at 2.82 Å", "moved_from_there_Å": 0.37, "s_electrons_gained_in_r²SCAN": 0.07, "initial-state_shift_in_r²SCAN_eV": 0.68, "of_which_the_change_from_the_perfect_film_eV": 0.95, "shift_with_the_hole_eV": {"r²SCAN": 0.08, "LAK": 0.06, "HSE06": 0.02}}], "other_atoms_within_4_Å": {"columns": "the atom (and its neighbours), its distance from the defect in Å, its initial-state shift in r²SCAN, and the change in that from the perfect film, in eV", "rows": ["O 138 (GaZn2) 1.59 -0.06 0.20", "Zn 22 (4 O) 2.42 0.25 0.24", "Ga 8 (4 O) 2.45 0.29 0.14", "Zn 53 (4 O, was 3 O) 2.67 -0.14 -0.94", "Zn 17 (4 O) 2.68 0.30 0.03", "O 80 (GaZn2) 2.75 -0.18 -0.05", "Zn 60 (4 O) 2.94 0.36 0.08", "O 117 (Zn4) 2.97 0.19 -0.06", "Zn 19 (4 O) 3.09 0.37 -0.04", "O 123 (GaZn3) 3.43 0.64 0.00", "O 119 (GaZn2) 3.44 -0.19 -0.45", "O 142 (GaZn2) 3.47 -0.34 -0.03", "O 118 (Zn4) 3.51 0.25 -0.29", "O 140 (GaZn3) 3.56 0.55 0.35", "O 135 (Zn4) 3.57 -0.56 -0.57", "O 96 (GaZn3) 3.59 0.36 0.17", "Zn 52 (5 O, was 4 O) 3.74 -0.10 -0.24", "O 121 (Zn4) 3.77 -0.15 0.09", "O 133 (Ga3) 3.79 0.76 -0.10", "O 92 (Zn4) 3.88 -0.20 0.24"]}, "initial-state_shifts_in_r²SCAN_of_the_cell's_77_O_other_than_a_hydroxyl's": {"mean_change_from_the_perfect_film_of_the_13_within_4_Å_eV": -0.04, "greatest_eV": {"here": 0.8, "at_the_same_sites_in_the_perfect_film": 0.86}, "number_over_+0.8_eV": {"here": 0, "at_the_same_sites_in_the_perfect_film": 2}}, "rough_addition_to_the_shifts_beside_the_defect_if_it_were_alone,_with_no_background_or_free_carriers,_as_a_point_charge_in_the_film's_calculated_static_permittivity_eV": -0.25, "mean_seconds_for_one_hole_on_16_vCPUs,_with_the_last_two_starting_from_r²SCAN's_orbitals": {"the start in PBEsol": 187, "r²SCAN": 235, "LAK": 258, "HSE06": 2115}, "run_times": ["r²SCAN ground state, with core levels and field gradients, in VASP, 2 runs (150 to 151 atoms): 395 to 433 s each on 16 vCPUs (AMD EPYC).", "single points with a core hole in r²SCAN, then LAK, then HSE06, in VASP, 3 runs (151 atoms): 2,784 to 2,814 s each on 16 vCPUs (AMD EPYC, Intel Xeon).", "LAK ground state, with core levels and field gradients, in VASP (151 atoms): 486 s on 16 vCPUs (AMD EPYC).", "HSE06 ground state, with core levels and field gradients, in VASP (151 atoms): 3,271 s on 16 vCPUs (AMD EPYC)."]}